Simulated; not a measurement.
{"formula": "In15GaBi4", "space_group": "P4/mmm", "property": "plasma frequency and Fermi velocity", "method": {"name": "r²SCAN+rVV10", "program": "The DFT code and BoltzTraP2 26.3.1", "known_error": "In our tests on 28 metals, its plasma frequencies missed the measured ones by 13% in the median and were mostly too high, most of all in the magnets Fe and FeSn, at 1.7 and 2.6 times the measured."}, "notes": ["BoltzTraP2 interpolated the bands from 13338 irreducible k-points. The sums over the Fermi surface are at 300 K, without spin–orbit coupling. The plasma frequency is Drude's, unscreened. All electrons are taken to have one mean free path λ, which isn't calculated. Correlations that make electrons heavier are left out."], "values": {"plasma_frequency_eV": 6.38, "rms_fermi_velocity_1e5_m_per_s": 9.75, "resistivity_times_mean_free_path_1e-16_ohm_m2": 12.8, "lowest_plasma_frequency_eV": 6.37, "highest_plasma_frequency_eV": 6.39, "resistivity_times_mean_free_path_along_best_axis_1e-16_ohm_m2": 12.4, "resistivity_times_mean_free_path_along_worst_axis_1e-16_ohm_m2": 13.6}, "structure": {"cell": {"a": 4.999, "c": 21.533}, "sites": [["In", "1a", 0, 0, 0], ["In", "2e", 0, 0.5, 0.5], ["In", "2g", 0, 0, 0.1971], ["In", "2g", 0, 0, 0.3985], ["In", "4i", 0, 0.5, 0.0898], ["In", "4i", 0, 0.5, 0.2951], ["Ga", "1c", 0.5, 0.5, 0], ["Bi", "2h", 0.5, 0.5, 0.1875], ["Bi", "2h", 0.5, 0.5, 0.3957]], "relaxed_in": "r²SCAN+rVV10", "starting_structure": "a calculated one from the Alexandria database"}, "ground_state": {"method": "r²SCAN+rVV10", "program": "dft", "energy_above_hull_meV_per_atom": 57, "magnetic_order": "none"}, "notes_on_the_results": {"notes": ["The plasma frequency is 6.37 eV in the ab plane and 6.39 along c, with a root mean square of 6.38. On their own k-mesh, these sums have 0.44 states per eV and atom at the Fermi level.", "The resistivity times λ is 12.4 × 10⁻¹⁶ Ω m² in the ab plane and 13.6 along c, with a harmonic mean of 12.8."]}, "run_times": {"this_property": ["r²SCAN+rVV10 single point with band energies, 28 runs (20 atoms, 98 k-points): from 19 s (bands at 30 k-points) to 6.2 min (bands at 1,334 k-points) on 16 vCPUs (Intel Xeon), summing to 87 min.", "BoltzTraP2, band interpolation and Boltzmann transport, 6 runs (20 atoms, 10 bands): from 4 s (30 irreducible k-points) to 45 s (1,890 irreducible k-points) on 4 vCPUs (AMD EPYC), summing to 91 s.", "BoltzTraP2, band interpolation and Boltzmann transport, 2 runs (20 atoms, 10 bands): 1.9 min (4,914 irreducible k-points) and 15 min (13,338 irreducible k-points) on 32 vCPUs (Intel Xeon).", "Together these used 32 vCPU-hours."]}}